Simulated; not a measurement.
{"material": "amorphous Hf₀.₆Mg₀.₄O₁.₆ on 4H-SiC", "family": "amorphous insulators on GaN and silicon carbide", "design": {"channel": "4H-SiC", "host": "Hf", "guest": "Mg", "share": 0.4, "nitrogen": 0}, "what": "one cell of amorphous Hf₀.₆Mg₀.₄O₁.₆", "formula": "Hf24Mg16O64", "method": "Quenched from the melt with the learned potential PET-MAD, which also gave the vibrations, and relaxed with its cell in r²SCAN (our DFT code). The gap with vibrations is from one snapshot, so its difference from the gap at rest is noisy. A gap is at Γ. It passes over one filled level for every 20 anions, and up to as many empty ones that are spread over fewer than ten atoms. The optical permittivity is from r²SCAN in VASP.", "check_against_measurements": {"summary": "Barriers for holes were compared with 18 photoemission values from three groups, mostly of simple oxides on GaN. A change of insulator within one group's values was 0.63 eV off, against 1.03 eV for predicting no change, but among the metal oxides alone it was hardly better than predicting no change. Barriers for electrons failed the same check (1.6 eV off, no better than no change), and oxynitrides, the interface's own dipole and the other properties are unchecked.", "properties": {"barrier for holes": {"bar": "missed, with an error in a change of 0.63 eV, where 0.5 was allowed and predicting no change gives 1.03", "least_change_taken_as_resolved": "0.65 eV"}}, "failed": {"barrier for electrons": "an error in a change of 1.63 eV, against a bar of 0.50 and 1.60 for predicting no change"}}, "known_limit": "Against 12 measured cases on GaN and SiC, ten of this method's conduction edges were within about 0.8 eV, as often high as low. MgO's was about 3 eV too low, and that of an oxide of Al and Ti 1.5 eV too high. So a change in the barrier for electrons between insulators was no better than predicting none.", "caveats": ["By our own rule, a cell is partly crystallised if its cations' strongest Bragg peak is over half a perfect crystal's. Glassy ones have 0.15 to 0.4 of it, and some lie between.", "The hybrid's gaps of these glasses can miss those of real films by about 2 eV either way. Silica's is 9.9 eV against a measured 8.9 (Afanas'ev and Stesmans, 2000), and MgO's barriers on GaN are 2.3 eV for holes and 0.1 for electrons, against a measured 1.2 and 2.8 (Supardan and colleagues, 2019)."], "quench_ps": 14.1, "partly_crystallised": false, "density_g_cm3": 7.378, "optical_permittivity_zz": 3.724, "gap_ev": {"r2scan": 4.513, "hse06": 5.562, "dielectric_dependent_pbe0": 6.486, "dielectric_dependent_pbe0_with_vibrations": 6.248}, "cations": {"Hf": {"anions_around": 6.458, "median_bond_angstrom": 2.117}, "Mg": {"anions_around": 5.125, "median_bond_angstrom": 2.036}}, "largest_force_left_ev_angstrom": 0.027, "structure_from_learned_potential": {"lattice_angstrom": [[10.911, 0.0, 0.0], [0.0, 10.911, 0.0], [0.0, 0.0, 10.911]], "sites_fractional": [["O", 0.7166, 0.669, 0.1487], ["Hf", 0.6919, 0.1699, 0.7667], ["Hf", 0.8926, 0.959, 0.6855], ["Hf", 0.8982, 0.6339, 0.091], ["O", 0.3211, 0.7357, 0.2429], ["O", 0.1475, 0.452, 0.4976], ["O", 0.0081, 0.5313, 0.2908], ["Hf", 0.574, 0.3024, 0.2879], ["Hf", 0.2055, 0.0717, 0.6108], ["Mg", 0.3281, 0.4899, 0.4568], ["O", 0.8575, 0.1541, 0.6646], ["O", 0.9424, 0.2704, 0.3542], ["Hf", 0.8345, 0.2343, 0.4903], ["Mg", 0.6992, 0.6515, 0.3206], ["O", 0.4725, 0.6595, 0.0559], ["O", 0.3074, 0.6909, 0.5171], ["O", 0.9027, 0.399, 0.5698], ["O", 0.6458, 0.538, 0.6508], ["Hf", 0.4913, 0.4787, 0.7577], ["O", 0.971, 0.4866, 0.7908], ["Mg", 0.3916, 0.7874, 0.6592], ["Hf", 0.0786, 0.8955, 0.1735], ["O", 0.7136, 0.8465, 0.3448], ["O", 0.4966, 0.3812, 0.1258], ["O", 0.239, 0.8878, 0.6834], ["Mg", 0.6133, 0.4778, 0.473], ["O", 0.7825, 0.0747, 0.4131], ["Mg", 0.9005, 0.9059, 0.9473], ["O", 0.2912, 0.8221, 0.9632], ["Hf", 0.9803, 0.5408, 0.4744], ["O", 0.4189, 0.1879, 0.2002], ["O", 0.6202, 0.525, 0.8946], ["Mg", 0.8626, 0.13, 0.2494], ["O", 0.7872, 0.0053, 0.8326], ["O", 0.5658, 0.6449, 0.4393], ["O", 0.9989, 0.8617, 0.7993], ["O", 0.2512, 0.9737, 0.1944], ["Hf", 0.6, 0.5312, 0.0855], ["O", 0.6858, 0.188, 0.1927], ["O", 0.4215, 0.6558, 0.7765], ["O", 0.2919, 0.185, 0.4653], ["Mg", 0.8829, 0.9128, 0.4074], ["Hf", 0.6912, 0.7144, 0.5734], ["O", 0.9736, 0.9922, 0.2766], ["Mg", 0.0002, 0.6795, 0.7737], ["O", 0.4716, 0.9206, 0.3481], ["Hf", 0.1817, 0.6254, 0.2333], ["O", 0.022, 0.9417, 0.5516], ["O", 0.9856, 0.2641, 0.895], ["Hf", 0.5472, 0.1199, 0.0699], ["O", 0.2487, 0.9586, 0.46], ["O", 0.5565, 0.9434, 0.0973], ["Mg", 0.7015, 0.8511, 0.1623], ["O", 0.0601, 0.9782, 0.0104], ["O", 0.3585, 0.1533, 0.6785], ["O", 0.175, 0.1023, 0.8109], ["O", 0.6757, 0.3105, 0.4654], ["O", 0.4286, 0.1418, 0.9373], ["O", 0.3723, 0.441, 0.6243], ["Hf", 0.1549, 0.804, 0.517], ["O", 0.9971, 0.4626, 0.0575], ["O", 0.4636, 0.3736, 0.424], ["O", 0.1713, 0.2811, 0.2476], ["O", 0.7886, 0.3355, 0.7986], ["O", 0.872, 0.6575, 0.9198], ["Hf", 0.3301, 0.6505, 0.9373], ["Hf", 0.4726, 0.237, 0.5575], ["Hf", 0.3462, 0.0559, 0.3316], ["Mg", 0.0091, 0.3588, 0.211], ["O", 0.0736, 0.7117, 0.1071], ["O", 0.5507, 0.2976, 0.7257], ["Hf", 0.6177, 0.9751, 0.4608], ["Mg", 0.1354, 0.2802, 0.4265], ["O", 0.0598, 0.659, 0.5971], ["Hf", 0.9878, 0.3072, 0.7163], ["O", 0.2081, 0.2848, 0.0002], ["Hf", 0.8286, 0.2973, 0.9946], ["O", 0.6092, 0.0978, 0.6165], ["O", 0.7748, 0.4588, 0.0515], ["O", 0.8192, 0.685, 0.7032], ["Hf", 0.1196, 0.4462, 0.9252], ["Mg", 0.4273, 0.7509, 0.3913], ["O", 0.1713, 0.6045, 0.8337], ["Hf", 0.3048, 0.3558, 0.1524], ["O", 0.2371, 0.5247, 0.0624], ["O", 0.545, 0.8408, 0.5792], ["O", 0.9371, 0.2134, 0.1126], ["O", 0.7777, 0.8865, 0.5673], ["O", 0.0903, 0.7631, 0.3485], ["O", 0.2943, 0.4873, 0.2833], ["Mg", 0.204, 0.5153, 0.6659], ["O", 0.6487, 0.4734, 0.2773], ["O", 0.1649, 0.3558, 0.7588], ["O", 0.3682, 0.4216, 0.8822], ["Hf", 0.3121, 0.237, 0.8394], ["Mg", 0.1723, 0.9218, 0.8612], ["Hf", 0.7816, 0.5336, 0.8013], ["O", 0.8745, 0.834, 0.1064], ["O", 0.0705, 0.1985, 0.5804], ["O", 0.6805, 0.1889, 0.9541], ["Mg", 0.3899, 0.8506, 0.1196], ["O", 0.8134, 0.629, 0.4551], ["O", 0.5203, 0.1344, 0.405], ["Mg", 0.0798, 0.1537, 0.0005]]}, "structure_after_r2scan": {"lattice_angstrom": [[10.782, 0.15, -0.22], [0.15, 10.506, -0.014], [-0.22, -0.014, 11.326]], "sites_fractional": [["O", 0.7147, 0.6742, 0.155], ["Hf", 0.6971, 0.1693, 0.7637], ["Hf", 0.8898, 0.9508, 0.6781], ["Hf", 0.8962, 0.6316, 0.1058], ["O", 0.2433, 0.7159, 0.3476], ["O", 0.1524, 0.4845, 0.4427], ["O", 0.9713, 0.5294, 0.2778], ["Hf", 0.5803, 0.3032, 0.2946], ["Hf", 0.1954, 0.0651, 0.5983], ["Mg", 0.3885, 0.5204, 0.4521], ["O", 0.8655, 0.1525, 0.6641], ["O", 0.9709, 0.2518, 0.3431], ["Hf", 0.8743, 0.2248, 0.4816], ["Mg", 0.6695, 0.6619, 0.3219], ["O", 0.4622, 0.6714, 0.0754], ["O", 0.3135, 0.6777, 0.559], ["O", 0.9098, 0.4076, 0.5671], ["O", 0.6399, 0.5398, 0.6628], ["Hf", 0.4886, 0.4766, 0.7632], ["O", 0.9604, 0.4945, 0.7984], ["Mg", 0.3898, 0.7952, 0.6787], ["Hf", 0.0794, 0.8909, 0.1579], ["O", 0.7142, 0.8496, 0.3362], ["O", 0.5139, 0.3566, 0.1048], ["O", 0.2312, 0.8876, 0.6809], ["Mg", 0.6574, 0.4708, 0.4852], ["O", 0.7969, 0.0686, 0.4122], ["Mg", 0.8913, 0.8776, 0.9343], ["O", 0.2925, 0.832, 0.9579], ["Hf", 0.9661, 0.5625, 0.4614], ["O", 0.4128, 0.184, 0.2031], ["O", 0.6179, 0.5233, 0.9027], ["Mg", 0.8684, 0.1225, 0.2436], ["O", 0.7791, 0.9947, 0.8162], ["O", 0.5436, 0.6386, 0.4485], ["O", 0.9991, 0.8578, 0.7934], ["O", 0.26, 0.9566, 0.1921], ["Hf", 0.5981, 0.532, 0.0907], ["O", 0.6873, 0.1793, 0.2004], ["O", 0.4235, 0.6606, 0.7922], ["O", 0.2879, 0.1839, 0.456], ["Mg", 0.8932, 0.8979, 0.4009], ["Hf", 0.6753, 0.7149, 0.5803], ["O", 0.9895, 0.9813, 0.2768], ["Mg", 0.0062, 0.6747, 0.7661], ["O", 0.4768, 0.9116, 0.3396], ["Hf", 0.1762, 0.5683, 0.2604], ["O", 0.0283, 0.9522, 0.5566], ["O", 0.9892, 0.272, 0.8908], ["Hf", 0.5536, 0.1399, 0.064], ["O", 0.2617, 0.9435, 0.4613], ["O", 0.563, 0.9555, 0.0917], ["Mg", 0.7076, 0.8614, 0.1614], ["O", 0.0582, 0.9685, 0.9987], ["O", 0.3492, 0.1426, 0.6744], ["O", 0.1641, 0.1081, 0.8025], ["O", 0.7278, 0.3169, 0.4177], ["O", 0.4238, 0.1385, 0.9363], ["O", 0.3743, 0.4258, 0.6208], ["Hf", 0.1555, 0.7868, 0.5104], ["O", 0.9964, 0.4623, 0.0497], ["O", 0.5054, 0.3736, 0.4512], ["O", 0.1696, 0.3412, 0.236], ["O", 0.7836, 0.3413, 0.7967], ["O", 0.8599, 0.6713, 0.9333], ["Hf", 0.3277, 0.65, 0.942], ["Hf", 0.4618, 0.2337, 0.5635], ["Hf", 0.3492, 0.05, 0.3281], ["Mg", 0.9925, 0.3558, 0.2011], ["O", 0.0778, 0.6988, 0.1471], ["O", 0.5358, 0.2849, 0.7407], ["Hf", 0.6281, 0.9796, 0.4506], ["Mg", 0.1437, 0.2968, 0.4098], ["O", 0.0676, 0.6404, 0.6073], ["Hf", 0.9857, 0.3135, 0.715], ["O", 0.2136, 0.2787, 0.9924], ["Hf", 0.8351, 0.3035, 0.9866], ["O", 0.6172, 0.1101, 0.6066], ["O", 0.7766, 0.456, 0.0714], ["O", 0.811, 0.7018, 0.71], ["Hf", 0.119, 0.4491, 0.9242], ["Mg", 0.4096, 0.7759, 0.4318], ["O", 0.16, 0.6218, 0.858], ["Hf", 0.3186, 0.3536, 0.1377], ["O", 0.2412, 0.5228, 0.0662], ["O", 0.5321, 0.8497, 0.5744], ["O", 0.9373, 0.2041, 0.1033], ["O", 0.7743, 0.8791, 0.556], ["O", 0.0003, 0.7431, 0.411], ["O", 0.3523, 0.4828, 0.274], ["Mg", 0.2128, 0.518, 0.6311], ["O", 0.6253, 0.4858, 0.2681], ["O", 0.1618, 0.3712, 0.7505], ["O", 0.3607, 0.4291, 0.8798], ["Hf", 0.3106, 0.2344, 0.8292], ["Mg", 0.1673, 0.9197, 0.8494], ["Hf", 0.7768, 0.5505, 0.8117], ["O", 0.8791, 0.8401, 0.1043], ["O", 0.0695, 0.216, 0.5679], ["O", 0.6896, 0.1875, 0.9509], ["Mg", 0.4031, 0.8668, 0.0973], ["O", 0.7798, 0.6121, 0.4627], ["O", 0.518, 0.1364, 0.4055], ["Mg", 0.0832, 0.1476, 0.9822]]}, "run_times": ["r²SCAN and HSE06 on the channel's crystal in our DFT code (8 atoms): 8 s on 16 vCPUs (Intel Xeon).", "melt, quench and vibrations of the glass with PET-MAD, 6 runs (104 atoms): 1,534 to 2,556 s each on 4 vCPUs (AMD EPYC).", "r²SCAN relaxation of the glass in our DFT code, 6 runs (104 atoms): 89 to 651 s each on 16 vCPUs (AMD EPYC, Intel Xeon).", "levels of the glass in our DFT code, once with HSE06 and twice with dielectric-dependent PBE0, 6 runs (104 atoms): 507 to 1,567 s each on 16 vCPUs (AMD EPYC, Intel Xeon).", "melt and quench of the insulator on the channel with PET-MAD, 10 runs (284 atoms): 724 to 2,176 s each on 16 vCPUs (AMD EPYC, Intel Xeon).", "r²SCAN relaxation of the stack in our DFT code, 10 runs (380 atoms): 258 to 568 s each on 16 vCPUs (AMD EPYC, Intel Xeon)."]}